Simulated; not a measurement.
{"formula": "La3CoBi", "space_group": "Pm", "property": "Bader charges", "method": {"name": "r²SCAN+rVV10, with Bader's analysis of the density", "program": "our DFT code", "known_error": "In our tests on over 100 crystals, our DFT code's and VASP's mean charges of an element differed by 0.01 e in the median, and by about 0.3 e at most, in perchlorates, where our DFT code's match a calculation with all the electrons."}, "notes": ["Sites are numbered by element in the order of the structure's list, and are given only where an element's atoms differ by 0.05 e or more.", "A Bader charge is not an oxidation state: in a salt it's usually smaller, and in an alloy it also counts how the atoms share the space.", "Our own script averages the atoms' charges, and gives any maximum of the density on a bond between two like atoms of a non-metal or metalloid to those atoms.", "Electrons between the atoms, as in an electride, count as an atom's unless the density has a maximum there.", "The values leave out spin–orbit coupling.", "The remaining notes are on the crystal's structure and ground state.", "r²SCAN puts the magnetic metals Cr, Fe and Co too low in energy beside many of their compounds, so one that has been made can seem unstable, most of all where that element is among its competing phases.", "r²SCAN+rVV10 can give a metal moments that are too large, or that the real one lacks, and can choose the wrong order."], "caution": "The crystal's structure or ground state is in some doubt; see the notes after the results.", "values": {"mean_charges_e": {"La": 1.02, "Co": -1.36, "Bi": -1.71}, "charges_of_unlike_sites_e": {"La1": 1.18, "La2": 1.16, "La3": 1.21, "La4": 0.88, "La5": 0.66, "La6": 1.02, "Co1": -1.42, "Co2": -1.29}, "mean_basin_volumes_Å3": {"La": 27.1, "Co": 23.2, "Bi": 43.6}}, "structure": {"cell": {"a": 8.665, "b": 4.495, "c": 8.735, "beta": 119.46}, "sites": [["La", "1a", 0, 0, 0], ["La", "1a", 0.1994, 0, 0.589], ["La", "1a", 0.5898, 0, 0.1483], ["La", "1b", 0.3598, 0.5, 0.34], ["La", "1b", 0.5926, 0.5, 0.8244], ["La", "1b", 0.8027, 0.5, 0.5761], ["Co", "1a", 0.5598, 0, 0.4558], ["Co", "1a", 0.6177, 0, 0.7427], ["Bi", "1b", 0.2418, 0.5, 0.9039], ["Bi", "1b", 0.9351, 0.5, 0.2652]], "relaxed_in": "r²SCAN+rVV10", "starting_structure": "a calculated one from the Alexandria database"}, "ground_state": {"method": "r²SCAN+rVV10", "program": "our DFT code", "energy_above_hull_meV_per_atom": 50, "magnetic_order": "antiferromagnetic"}, "notes_on_the_results": {"notes": ["The remaining notes are on the crystal's structure and ground state.", "The crystal's relaxation began in space group P1 with 10 atoms in the primitive cell, and ended within 0.03 Å of the higher symmetry of space group Pm.", "Another structure of this formula, one built by analogy with a form of La₃CoSb, in space group Pnma, lies 49 meV per atom below the crystal."]}, "run_times": {"this_property": ["Our DFT code, r²SCAN+rVV10 single point with Bader charges, with its SCF unconverged (20 atoms, 162 k-points, spin-polarised): 40 min on 16 vCPUs (Intel Xeon).", "Our DFT code, r²SCAN+rVV10 single point with Bader charges (20 atoms, 162 k-points, spin-polarised): 17 min on 32 vCPUs (AMD EPYC).", "Together these used 20 vCPU-hours."]}}